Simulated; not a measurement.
{"subject": "A step of wet etching: the Si–N bond of Si(OH)₃–NH₂, attacked in water by H₃O⁺ (hydrolysis), with 6 further water molecules", "context": "The cluster is a free molecule that stands for one site of silicon nitride, with no lattice to hold it. The etchant is met in acid baths. Clusters and etchants are crossed systematically, so this needn't be a workable etch, and one step's rate isn't a film's etch rate.", "cluster_smiles": "O[Si:1](O)(O)[NH2:2]", "etchant_smiles": "[OH3+:3]", "numbered_atoms": "1 is the centre, 2 leaves it, and 3 or an atom like it attacks. Protons on N, O, S and halogens are free to move, so the names are of the starting forms.", "total_charge": 1, "method": {"search": "A learned potential (OrbMol-v2), with a correction for the solvent that we fitted to DFT, searched at random for the complexes, intermediates and saddles, with protons passing directly or by way of the other molecules. It kept only paths on which the named etchant breaks the named bond, though a water may bind the centre too, and which leave the cluster's other bonds whole. So an attack by another of the molecules, on another bond or on a capping group may be faster. Most of that search ran on a quicker network that we taught to copy the potential, which then refined the lowest. All structures are closed shells, so no path by way of radicals, or of the solid's own electrons and holes, was searched.", "structures_and_vibrations": "B3LYP-D4 in PySCF, in a C-PCM continuum of water with SMD's radii (but at least 2 Å for metals), then converged the lowest candidates, followed each saddle downhill to both its ends by relaxations in short steps, and gave the vibrations, by differences of its forces. Its basis is def2-SVP on H to F, and def2-TZVP on heavier atoms without the main groups' f functions, with diffuse functions on N, chalcogens and halogens. Every structure, vibration and energy here is from DFT or beyond. ", "energies": "Final energies are single points by PySCF, in the def2-TZVPD basis with density fitting, in SMD's continuum of water at 25 °C, with SMD18's radii for Br and I and at least 2 Å for each metal. Elements past Kr have def2's scalar-relativistic core potentials, and there is no other relativity, no spin–orbit coupling and no counterpoise correction. The second continuum is C-PCM, with 1.2 times the van der Waals radii (1.32 Å for H, and at least 2.4 Å for metals) and no surface tensions. The values in a vacuum are on the same structures. There most ions with two or more negative charges don't bind their last electrons, which only the basis holds in. CCSD(T) is a composite estimate of its basis limit in a vacuum, with ωB97M-V's solvation energy added: Hartree–Fock in quadruple zeta, MP2's correlation extrapolated from triple and quadruple zeta (both by PySCF), and Psi4's DLPNO-CCSD(T) less its local MP2 in triple zeta, with its normal cut-offs, but for a tight one on pairs and looser ones on triples. The bases are jun-cc-pV(n+d)Z for H, B to F and Al to Cl, cc-pwCVnZ for the d block, and aug-cc-pwCVnZ less its highest diffuse shell for the heavier p block, with core potentials from Cu on. The d block's outer cores and the heavier p block's d shells are correlated, and other cores are frozen. On 14 small reactions of ours, the local approximation was 0.014 eV (0.6% of their mean size) from canonical CCSD(T) on average, and at most 0.04 eV (3%), and bound every complex a little too weakly.", "charges_and_bond_orders": "Charges, Wiberg's bond orders (both in intrinsic atomic orbitals) and frontier levels are ωB97M-V's in SMD. Atoms are numbered by their lines in that point's own structure, and angles are in degrees.", "free_energies": "A free energy adds to each method's energy the zero-point and thermal terms of a rigid rotor and harmonic oscillator, with Grimme's free-rotor entropy for soft modes, at 1 mol/L. Each state is the lowest arrangement that was found for it, with no symmetry number or entropy of conformers, so values are for one bond. Changes of conformer and of hydrogen bonds, the moves of protons away from an intermediate's centre or within the reactants' and products' complexes, and a metal's uptake of water are all taken to be fast.", "barriers_and_rates": "The barrier is the largest rise in free energy along the path, from the separate reactants, their complex, or any intermediate that is reached before that rise's top. B3LYP-D4, with estimated thermal terms, judges which minima off the path are so reached. But where such a minimum seemed deep enough to raise the barrier, and its way in lay within about 30 kJ/mol of that top, ωB97M-V at 25 °C settles it for all methods. Every method's barrier is along the path that is lowest by ωB97M-V, which needn't be its own lowest. Rates are Eyring's, with no tunnelling or recrossing. The continuum is that of pure water at 25 °C at every temperature, which is a rough stand-in for a hot or concentrated bath, and its own entropy is counted in the energy. Bringing molecules together costs a gas's entropy here, so a barrier from the separate reactants probably grows too fast with temperature, by roughly 15 kJ/mol in 100 K, and these rates give no reliable activation energy."}, "known_errors": "These calculations missed their check against measurements, in every method. On 31 measured rates of molecules in water, ωB97M-V's barriers are 13 kJ/mol (17%) off on average, which is over a hundredfold in rate. It orders 49 of 53 clearly different pairs of molecules' rates rightly, but its differences are about as far off as the measured ones are large. Against 19 etch rates of Si, Ge and their compounds, each taken as one site's barrier, it's 27 kJ/mol (30%) off, and orders only 16 of 21 clear pairs rightly, so it doesn't predict selectivities. Its 22 activation energies are 30 kJ/mol (51%) too low on average. No molecule tested an oxidation, fluoride's attack on Si, or any bond of Si or Ge but Si–O, and nothing tested HfO₂, ZrO₂, a low-k film or any III–V compound but AlN. For Si–N bonds, ωB97M-V's barriers are 38 kJ/mol (40%) too low on average against six etch rates of silicon nitride, and they wrongly make it faster than silica in dilute HF. Water's own path also runs in such a bath, so a barrier above water's doesn't mean that this etchant slows the step. In our own tests, three new searches in place of the one, with an earlier and less thorough way of following them up, moved 102 barriers by 4 kJ/mol (6%) on average, 13 of them by over 10, and by at most 26. Converging and vibrating the structures again in a triple-zeta basis on every atom moved 21 smaller cases' barriers by 1.2 kJ/mol (1.4%) on average, and by at most 4. The forces leave out the grid's response. Adding it, on a finer grid, moved 34 structures' free energies by 0.3 kJ/mol on average (0.4% of a typical barrier), and by at most 3.", "separate_reactants": {"about": "The zero of every level is the cluster alone at 1 mol/L, and the etchant together with its waters at 1 mol/L, each in the continuum. The etchant's waters are arranged as in a further search, for forms with fewer hydrogen bonds, whose softer vibrations lower the free energy. ", "cluster": {"centre": "Si2", "centre's_charge": 1.91, "centre's_neighbours": [{"atoms": "Si2–N1", "group": "NH₂, which leaves", "length_ang": 1.694, "bond_order": 0.83, "charge": -1.07, "hydrogen_bonds_accepted": 0}, {"atoms": "Si2–O3", "group": "OH", "length_ang": 1.649, "bond_order": 0.73, "charge": -0.92, "hydrogen_bonds_accepted": 0, "angle_from_the_leaving_atom": 118}, {"atoms": "Si2–O4", "group": "OH", "length_ang": 1.646, "bond_order": 0.74, "charge": -0.92, "hydrogen_bonds_accepted": 0, "angle_from_the_leaving_atom": 104}, {"atoms": "Si2–O5", "group": "OH", "length_ang": 1.644, "bond_order": 0.73, "charge": -0.92, "hydrogen_bonds_accepted": 0, "angle_from_the_leaving_atom": 111}], "highest_filled_eV": -10.012, "lowest_empty_eV": 0.642}, "etchant_with_its_waters": {"molecules": "H₃O⁺ + 6 H₂O", "highest_filled_eV": -11.662, "imaginary_modes_counted_as_real_per_cm": ["61i", "9i"]}}, "mechanism": "associative: the centre takes a new group, and the bond breaks afterwards", "lowest_path_found": [{"point": "the reactants' complex", "molecules": "SiH₆NO₃⁺ + 7 H₂O", "free_energy_at_25_C_kJ_per_mol": {"ωB97M-V": -10.4, "PBE0-D3(BJ)": -17.2, "r²SCAN-D4": -18.3, "LC-ωPBE-D3(BJ)": -5.4, "ωB97M-V in C-PCM": -14.6}, "energy_without_thermal_terms_by_ωB97M-V_kJ_per_mol": -104.8, "centre": "Si2", "centre's_charge": 1.94, "centre's_neighbours": [{"atoms": "Si2–N5", "group": "NH₃, which leaves", "length_ang": 1.823, "bond_order": 0.54, "charge": -0.82, "hydrogen_bonds_accepted": 0}, {"atoms": "Si2–O1", "group": "OH", "length_ang": 1.607, "bond_order": 0.83, "charge": -0.93, "hydrogen_bonds_accepted": 0, "angle_from_the_leaving_atom": 107}, {"atoms": "Si2–O3", "group": "OH", "length_ang": 1.613, "bond_order": 0.82, "charge": -0.92, "hydrogen_bonds_accepted": 0, "angle_from_the_leaving_atom": 107}, {"atoms": "Si2–O4", "group": "OH", "length_ang": 1.624, "bond_order": 0.77, "charge": -0.91, "hydrogen_bonds_accepted": 1, "angle_from_the_leaving_atom": 105}]}, {"point": "saddle 1", "what": "Between the two ends of its descents, Si2–O12 forms.", "unstable_mode_per_cm": "65i", "that_mode_mostly_changes": ["Si2–O12"], "free_energy_at_25_C_kJ_per_mol": {"ωB97M-V": 7.0, "PBE0-D3(BJ)": 7.2, "r²SCAN-D4": 1.5, "LC-ωPBE-D3(BJ)": 14.0, "ωB97M-V in C-PCM": -1.9}, "energy_without_thermal_terms_by_ωB97M-V_kJ_per_mol": -83.5, "centre": "Si2", "centre's_charge": 1.92, "centre's_neighbours": [{"atoms": "Si2–N5", "group": "NH₃, which leaves", "length_ang": 1.837, "bond_order": 0.54, "charge": -0.78, "hydrogen_bonds_accepted": 0}, {"atoms": "Si2–O1", "group": "OH", "length_ang": 1.608, "bond_order": 0.83, "charge": -0.93, "hydrogen_bonds_accepted": 0, "angle_from_the_leaving_atom": 100}, {"atoms": "Si2–O3", "group": "OH", "length_ang": 1.627, "bond_order": 0.78, "charge": -0.91, "hydrogen_bonds_accepted": 0, "angle_from_the_leaving_atom": 99}, {"atoms": "Si2–O4", "group": "OH", "length_ang": 1.62, "bond_order": 0.78, "charge": -0.9, "hydrogen_bonds_accepted": 1, "angle_from_the_leaving_atom": 100}, {"atoms": "Si2–O12", "group": "OH₂", "length_ang": 2.787, "bond_order": 0.09, "charge": -0.8, "hydrogen_bonds_accepted": 0, "angle_from_the_leaving_atom": 172}]}, {"point": "intermediate 1", "what": "an adduct", "molecules": "SiH₈NO₄⁺ + 6 H₂O", "free_energy_at_25_C_kJ_per_mol": {"ωB97M-V": -13.6, "PBE0-D3(BJ)": -12.2, "r²SCAN-D4": -19.6, "LC-ωPBE-D3(BJ)": -9.6, "ωB97M-V in C-PCM": -15.2}, "energy_without_thermal_terms_by_ωB97M-V_kJ_per_mol": -110.6, "centre": "Si2", "centre's_charge": 1.87, "centre's_neighbours": [{"atoms": "Si2–N5", "group": "NH₃, which leaves", "length_ang": 1.934, "bond_order": 0.45, "charge": -0.76, "hydrogen_bonds_accepted": 0}, {"atoms": "Si2–O1", "group": "OH", "length_ang": 1.659, "bond_order": 0.71, "charge": -0.91, "hydrogen_bonds_accepted": 1, "angle_from_the_leaving_atom": 88}, {"atoms": "Si2–O3", "group": "OH₂", "length_ang": 1.889, "bond_order": 0.43, "charge": -0.71, "hydrogen_bonds_accepted": 0, "angle_from_the_leaving_atom": 177}, {"atoms": "Si2–O4", "group": "OH", "length_ang": 1.64, "bond_order": 0.76, "charge": -0.94, "hydrogen_bonds_accepted": 0, "angle_from_the_leaving_atom": 89}, {"atoms": "Si2–O10", "group": "OH", "length_ang": 1.66, "bond_order": 0.72, "charge": -0.92, "hydrogen_bonds_accepted": 0, "angle_from_the_leaving_atom": 88}]}, {"point": "saddle 2", "what": "Between the two ends of its descents, H32 moves from O12 to O9.", "unstable_mode_per_cm": "436i", "that_mode_mostly_changes": ["O9–H32", "O12–H32"], "free_energy_at_25_C_kJ_per_mol": {"ωB97M-V": -9.1, "PBE0-D3(BJ)": -12.6, "r²SCAN-D4": -21.4, "LC-ωPBE-D3(BJ)": -8.3, "ωB97M-V in C-PCM": -9.8}, "energy_without_thermal_terms_by_ωB97M-V_kJ_per_mol": -102.2, "note": "By ωB97M-V, with the thermal terms, it lies under a neighbouring minimum, and so is no barrier from that side.", "centre": "Si2", "centre's_charge": 1.87, "centre's_neighbours": [{"atoms": "Si2–N5", "group": "NH₃, which leaves", "length_ang": 1.936, "bond_order": 0.45, "charge": -0.76, "hydrogen_bonds_accepted": 0}, {"atoms": "Si2–O1", "group": "OH", "length_ang": 1.668, "bond_order": 0.69, "charge": -0.89, "hydrogen_bonds_accepted": 1, "angle_from_the_leaving_atom": 87}, {"atoms": "Si2–O3", "group": "OH", "length_ang": 1.658, "bond_order": 0.73, "charge": -0.91, "hydrogen_bonds_accepted": 0, "angle_from_the_leaving_atom": 88}, {"atoms": "Si2–O4", "group": "OH", "length_ang": 1.658, "bond_order": 0.72, "charge": -0.91, "hydrogen_bonds_accepted": 1, "angle_from_the_leaving_atom": 88}, {"atoms": "Si2–O12", "group": "OH₂", "length_ang": 1.843, "bond_order": 0.47, "charge": -0.76, "hydrogen_bonds_accepted": 0, "angle_from_the_leaving_atom": 177}], "other_changing_bonds": [{"atoms": "O9–H32", "length_ang": 1.262, "bond_order": 0.37}, {"atoms": "O12–H32", "length_ang": 1.163, "bond_order": 0.47}]}, {"point": "intermediate 2", "what": "an adduct", "molecules": "SiH₇NO₄ + H₃O⁺ + 5 H₂O", "free_energy_at_25_C_kJ_per_mol": {"ωB97M-V": -5.0, "PBE0-D3(BJ)": -8.9, "r²SCAN-D4": -17.9, "LC-ωPBE-D3(BJ)": -3.3, "ωB97M-V in C-PCM": -3.2}, "energy_without_thermal_terms_by_ωB97M-V_kJ_per_mol": -108.1, "centre": "Si2", "centre's_charge": 1.86, "centre's_neighbours": [{"atoms": "Si2–N5", "group": "NH₃, which leaves", "length_ang": 1.98, "bond_order": 0.41, "charge": -0.76, "hydrogen_bonds_accepted": 0}, {"atoms": "Si2–O1", "group": "OH", "length_ang": 1.686, "bond_order": 0.66, "charge": -0.89, "hydrogen_bonds_accepted": 1, "angle_from_the_leaving_atom": 85}, {"atoms": "Si2–O3", "group": "OH", "length_ang": 1.674, "bond_order": 0.71, "charge": -0.92, "hydrogen_bonds_accepted": 0, "angle_from_the_leaving_atom": 85}, {"atoms": "Si2–O4", "group": "OH", "length_ang": 1.672, "bond_order": 0.69, "charge": -0.9, "hydrogen_bonds_accepted": 1, "angle_from_the_leaving_atom": 86}, {"atoms": "Si2–O12", "group": "OH", "length_ang": 1.747, "bond_order": 0.59, "charge": -0.89, "hydrogen_bonds_accepted": 1, "angle_from_the_leaving_atom": 176}]}, {"point": "saddle 3", "what": "Between the two ends of its descents, Si2–N5 breaks.", "unstable_mode_per_cm": "92i", "that_mode_mostly_changes": ["Si2–N5"], "free_energy_at_25_C_kJ_per_mol": {"ωB97M-V": 11.1, "PBE0-D3(BJ)": 12.2, "r²SCAN-D4": 1.1, "LC-ωPBE-D3(BJ)": 20.9, "ωB97M-V in C-PCM": 9.9}, "energy_without_thermal_terms_by_ωB97M-V_kJ_per_mol": -82.3, "centre": "Si2", "centre's_charge": 1.91, "centre's_neighbours": [{"atoms": "Si2–N5", "group": "NH₃, which leaves", "length_ang": 2.602, "bond_order": 0.16, "charge": -0.82, "hydrogen_bonds_accepted": 0}, {"atoms": "Si2–O1", "group": "OH", "length_ang": 1.642, "bond_order": 0.76, "charge": -0.9, "hydrogen_bonds_accepted": 0, "angle_from_the_leaving_atom": 81}, {"atoms": "Si2–O3", "group": "OH", "length_ang": 1.659, "bond_order": 0.7, "charge": -0.88, "hydrogen_bonds_accepted": 1, "angle_from_the_leaving_atom": 76}, {"atoms": "Si2–O4", "group": "OH", "length_ang": 1.639, "bond_order": 0.74, "charge": -0.89, "hydrogen_bonds_accepted": 1, "angle_from_the_leaving_atom": 81}, {"atoms": "Si2–O12", "group": "OH", "length_ang": 1.674, "bond_order": 0.67, "charge": -0.9, "hydrogen_bonds_accepted": 1, "angle_from_the_leaving_atom": 175}]}, {"point": "the products' complex", "molecules": "SiH₄O₄ + NH₄⁺ + 6 H₂O", "free_energy_at_25_C_kJ_per_mol": {"ωB97M-V": -75.7, "PBE0-D3(BJ)": -79.5, "r²SCAN-D4": -83.8, "LC-ωPBE-D3(BJ)": -68.8, "ωB97M-V in C-PCM": -85.7}, "energy_without_thermal_terms_by_ωB97M-V_kJ_per_mol": -169.5, "centre": "Si2", "centre's_charge": 1.94, "centre's_neighbours": [{"atoms": "Si2–N5", "group": "NH₄, which leaves", "length_ang": 4.698, "bond_order": 0, "charge": -0.62, "hydrogen_bonds_accepted": 0}, {"atoms": "Si2–O1", "group": "OH", "length_ang": 1.638, "bond_order": 0.74, "charge": -0.91, "hydrogen_bonds_accepted": 1}, {"atoms": "Si2–O3", "group": "OH", "length_ang": 1.635, "bond_order": 0.75, "charge": -0.91, "hydrogen_bonds_accepted": 0}, {"atoms": "Si2–O4", "group": "OH", "length_ang": 1.631, "bond_order": 0.77, "charge": -0.94, "hydrogen_bonds_accepted": 0}, {"atoms": "Si2–O10", "group": "OH", "length_ang": 1.64, "bond_order": 0.73, "charge": -0.91, "hydrogen_bonds_accepted": 1}]}], "barrier": {"at_25_C_kJ_per_mol": {"ωB97M-V": 24.7, "PBE0-D3(BJ)": 29.4, "r²SCAN-D4": 20.7, "LC-ωPBE-D3(BJ)": 30.5, "ωB97M-V in C-PCM": 25.0}, "range_over_the_methods_kJ_per_mol": 9.8, "that_range_as_percent_of_ωB97M-V's_barrier": 40, "by_ωB97M-V_it_runs": "from intermediate 1 to saddle 3", "its_parts_by_ωB97M-V_kJ_per_mol": {"energy_in_a_vacuum": 20.0, "the_continuum": 8.4, "zero_point_energy": -6.0, "thermal_enthalpy": -2.5, "minus_T_times_entropy": 4.8}, "the_same_rise_by_the_structures'_B3LYP-D4_kJ_per_mol": 19.4}, "rates": [{"celsius": 25, "barrier_by_ωB97M-V_kJ_per_mol": 24.7, "log10_of_the_rate_per_second_with_1_mol_per_L_of_etchant": {"ωB97M-V": 8.5, "PBE0-D3(BJ)": 7.6, "r²SCAN-D4": 9.2, "LC-ωPBE-D3(BJ)": 7.4, "ωB97M-V in C-PCM": 8.4}, "log10_of_the_dilute_rate_constant_from_the_separate_reactants_by_ωB97M-V_L_per_mol_s": "so high that the reactants' meeting would limit it"}, {"celsius": 80, "barrier_by_ωB97M-V_kJ_per_mol": 25.3, "log10_of_the_rate_per_second_with_1_mol_per_L_of_etchant": {"ωB97M-V": 9.1, "PBE0-D3(BJ)": 8.4, "r²SCAN-D4": 9.7, "LC-ωPBE-D3(BJ)": 7.8, "ωB97M-V in C-PCM": 9.1}}, {"celsius": 160, "barrier_by_ωB97M-V_kJ_per_mol": 44.7, "log10_of_the_rate_per_second_with_1_mol_per_L_of_etchant": {"ωB97M-V": 7.6, "PBE0-D3(BJ)": 7.4, "r²SCAN-D4": 8.8, "LC-ωPBE-D3(BJ)": 6.4, "ωB97M-V in C-PCM": 7.7}}], "another_path": {"mechanism": "associative: the centre takes a new group, and the bond breaks afterwards", "points": ["the reactants' complex", "saddle 1", "intermediate 1", {"point": "saddle 4", "what": "Between the two ends of its descents, Si2–N5 breaks and H31 moves from O3 to O12.", "unstable_mode_per_cm": "176i", "that_mode_mostly_changes": ["Si2–N5"], "free_energy_at_25_C_kJ_per_mol": {"ωB97M-V": 18.9, "PBE0-D3(BJ)": 18.5, "r²SCAN-D4": 9.5, "LC-ωPBE-D3(BJ)": 26.3, "ωB97M-V in C-PCM": 17.9}, "energy_without_thermal_terms_by_ωB97M-V_kJ_per_mol": -71.6, "centre": "Si2", "centre's_charge": 1.89, "centre's_neighbours": [{"atoms": "Si2–N5", "group": "NH₃, which leaves", "length_ang": 2.475, "bond_order": 0.21, "charge": -0.82, "hydrogen_bonds_accepted": 0}, {"atoms": "Si2–O1", "group": "OH", "length_ang": 1.658, "bond_order": 0.71, "charge": -0.88, "hydrogen_bonds_accepted": 1, "angle_from_the_leaving_atom": 83}, {"atoms": "Si2–O3", "group": "OH", "length_ang": 1.688, "bond_order": 0.64, "charge": -0.88, "hydrogen_bonds_accepted": 1, "angle_from_the_leaving_atom": 178}, {"atoms": "Si2–O4", "group": "OH", "length_ang": 1.644, "bond_order": 0.76, "charge": -0.9, "hydrogen_bonds_accepted": 0, "angle_from_the_leaving_atom": 82}, {"atoms": "Si2–O10", "group": "OH", "length_ang": 1.653, "bond_order": 0.71, "charge": -0.9, "hydrogen_bonds_accepted": 1, "angle_from_the_leaving_atom": 78}], "other_changing_bonds": [{"atoms": "O3–H31", "length_ang": 1.488, "bond_order": 0.21}, {"atoms": "O12–H31", "length_ang": 1.044, "bond_order": 0.62}]}, "the products' complex"], "barrier_at_25_C_kJ_per_mol": {"ωB97M-V": 32.5, "PBE0-D3(BJ)": 35.7, "r²SCAN-D4": 29.1, "LC-ωPBE-D3(BJ)": 35.9, "ωB97M-V in C-PCM": 33.1}}, "net_reaction": {"about": "That bond's reaction with the neutral reagent, between separate molecules in the continuum with no explicit water, each at 1 mol/L but for water, which is pure. Against eight measured equilibria, ωB97M-V's net reactions are 28 kJ/mol (109%) too favourable for the four in which HF replaces a borate's OH, and 6 (47%) off on average for the rest.", "smiles": "N[Si](O)(O)O + O >> N + O[Si](O)(O)O", "free_energy_at_25_C_kJ_per_mol": {"ωB97M-V": -44.4, "PBE0-D3(BJ)": -42.2, "r²SCAN-D4": -47.3, "LC-ωPBE-D3(BJ)": -41.1, "CCSD(T)": -44.9, "ωB97M-V in C-PCM": -50.0}, "energy_without_thermal_terms_by_ωB97M-V_kJ_per_mol": -36.4}, "starts_in_the_search": 10487, "series": ["Si–NH₂, with NH₂ or OH on the centre, in which what changes is the number of OH groups on the centre", "Si(OH)₃ bound to N, in which what changes is the group that leaves", "M(OH)₃–NH₂, in which what changes is the element M", "Si(OH)₃–NH₂ with each etchant"], "structures_ang": {"the separate cluster": ["N -0.417 1.092 0.897", "Si 0.075 -0.104 -0.197", "O 1.586 -0.743 -0.027", "O -1.065 -1.280 -0.042", "O 0.206 0.508 -1.717", "H -0.840 0.843 1.788", "H 0.068 1.985 0.951", "H 1.810 -1.150 0.822", "H -0.874 -2.156 -0.409", "H -0.549 1.004 -2.066"], "the reactants' complex": ["O 1.322 -1.058 -2.593", "Si 0.980 0.036 -1.467", "O 1.654 1.448 -1.860", "O 1.313 -0.478 0.037", "N -0.826 0.281 -1.489", "O 1.302 3.205 0.125", "O -0.604 -1.820 1.550", "O -0.835 0.670 2.734", "O -0.019 -3.329 -2.461", "O -1.356 2.228 0.465", "O 1.708 1.263 1.996", "O -1.932 -2.280 -0.795", "H 0.847 -1.944 -2.590", "H 1.597 2.190 -1.196", "H 1.545 0.171 0.765", "H -1.349 -0.599 -1.280", "H -1.160 0.616 -2.402", "H -1.117 0.997 -0.772", "H 1.727 4.073 0.187", "H 1.604 2.683 0.906", "H 0.168 -1.491 1.036", "H -0.270 -2.562 2.079", "H -1.262 0.713 3.603", "H -0.863 -0.276 2.453", "H -0.400 -3.600 -3.311", "H -0.789 -3.069 -1.899", "H -0.529 2.744 0.371", "H -1.246 1.736 1.309", "H 0.845 1.113 2.459", "H 2.408 1.109 2.648", "H -1.593 -2.252 0.132", "H -2.870 -2.517 -0.740"], "saddle 1": ["O -0.983 0.645 -1.754", "Si 0.603 0.516 -1.989", "O 1.362 1.731 -2.760", "O 1.454 -0.270 -0.858", "N 0.627 -0.736 -3.335", "O 0.476 -0.671 2.794", "O 0.320 -2.344 0.618", "O -2.423 -2.032 0.418", "O -2.165 0.098 2.179", "O -1.893 1.999 0.325", "O 2.204 0.882 1.395", "O 0.751 2.651 -0.204", "H -1.380 1.160 -0.992", "H 1.438 2.538 -2.221", "H 1.814 0.182 -0.038", "H 1.578 -0.925 -3.677", "H 0.075 -0.442 -4.152", "H 0.239 -1.640 -3.034", "H 0.458 -1.408 2.135", "H 0.693 -1.079 3.646", "H 0.765 -1.726 -0.005", "H 0.777 -3.194 0.524", "H -2.874 -2.817 0.764", "H -1.463 -2.256 0.441", "H -1.261 -0.093 2.514", "H -2.362 -0.675 1.597", "H -2.039 1.336 1.060", "H -2.708 2.517 0.247", "H 1.670 0.355 2.043", "H 3.127 0.832 1.687", "H 1.293 2.251 0.505", "H -0.171 2.617 0.128"], "intermediate 1": ["O 0.897 0.028 -1.217", "Si 1.474 -0.895 0.035", "O 0.692 0.204 1.356", "O 0.609 -2.201 0.520", "N 2.349 -2.017 -1.276", "O -1.360 -2.276 2.389", "O -1.437 -0.956 -2.380", "O -2.663 0.963 -0.900", "O -0.374 2.464 -0.986", "O 2.976 -0.556 0.656", "O -1.925 0.310 1.612", "O 1.169 2.757 1.250", "H 0.492 0.913 -1.051", "H 0.973 1.178 1.368", "H -0.050 -2.169 1.257", "H 3.038 -1.499 -1.831", "H 1.681 -2.423 -1.939", "H -1.067 -2.265 3.313", "H 2.846 -2.801 -0.842", "H -1.722 -1.376 2.224", "H -0.543 -0.675 -2.080", "H -1.439 -0.817 -3.340", "H -2.351 0.244 -1.511", "H -3.570 1.179 -1.164", "H -1.288 2.090 -0.971", "H -0.315 2.996 -1.794", "H -0.313 0.223 1.447", "H 3.014 -0.045 1.477", "H -2.298 0.551 0.723", "H -2.206 1.008 2.223", "H 2.073 3.013 1.007", "H 0.637 2.852 0.425"], "saddle 2": ["O -0.696 -0.048 -1.960", "Si 0.935 -0.095 -1.608", "O 2.058 0.312 -2.758", "O 1.450 -0.734 -0.168", "N 0.935 -1.891 -2.331", "O -0.060 0.597 2.899", "O -0.434 -1.757 1.573", "O -2.507 -1.383 -0.271", "O -0.757 2.141 0.802", "O -3.202 1.215 0.290", "O 2.437 0.857 1.782", "O 0.830 1.627 -0.958", "H -1.140 0.806 -1.853", "H 2.304 1.246 -2.830", "H 1.825 -0.115 0.514", "H 1.867 -2.316 -2.292", "H 0.636 -1.918 -3.310", "H 0.308 -2.516 -1.814", "H -0.271 -0.317 2.585", "H -0.452 0.691 3.780", "H 0.279 -1.538 0.926", "H -0.197 -2.618 1.949", "H -1.909 -1.069 -0.982", "H -1.883 -1.613 0.453", "H -1.679 1.835 0.554", "H -0.520 1.624 1.618", "H -3.635 1.568 -0.502", "H -3.043 0.255 0.096", "H 1.647 0.824 2.368", "H 3.140 0.408 2.275", "H 1.665 2.059 -0.714", "H 0.068 1.863 -0.112"], "intermediate 2": ["O -0.749 0.033 -2.116", "Si 0.896 -0.008 -1.745", "O 2.043 0.022 -2.963", "O 1.373 -0.496 -0.218", "N 0.754 -1.940 -2.156", "O -0.443 -0.076 3.043", "O -0.146 -2.136 1.309", "O -2.301 -1.105 -0.121", "O -0.971 2.784 0.133", "O -2.182 0.940 1.397", "O 1.671 1.278 1.842", "O 0.911 1.709 -1.426", "H -1.128 0.925 -2.126", "H 2.375 0.904 -3.181", "H 1.522 0.216 0.453", "H 1.649 -2.420 -2.030", "H 0.463 -2.103 -3.124", "H 0.075 -2.420 -1.558", "H -0.327 -0.953 2.595", "H -0.658 -0.255 3.971", "H 0.504 -1.653 0.737", "H 0.219 -3.021 1.457", "H -1.813 -0.782 -0.915", "H -1.643 -1.664 0.353", "H -1.568 3.280 -0.448", "H -1.698 1.691 0.868", "H -2.292 0.129 0.759", "H -1.546 0.617 2.119", "H 0.993 0.863 2.420", "H 2.512 1.147 2.305", "H -0.263 2.404 -0.462", "H 1.765 2.089 -1.174"], "saddle 3": ["O 0.899 -1.293 -3.184", "Si 0.117 -0.553 -1.945", "O -0.390 1.013 -2.148", "O 0.638 -0.919 -0.435", "N 2.320 0.831 -1.915", "O -0.200 -0.058 3.077", "O -0.678 -2.240 1.559", "O -2.775 -0.852 0.338", "O -0.187 2.512 0.164", "O -1.885 1.224 1.552", "O 1.725 0.857 1.303", "O -1.370 -1.319 -2.024", "H 1.829 -1.059 -3.313", "H -1.314 1.101 -2.433", "H 1.181 -0.282 0.090", "H 2.207 1.558 -1.206", "H 2.485 1.314 -2.801", "H 3.184 0.333 -1.685", "H -0.342 -0.971 2.716", "H -0.278 -0.117 4.041", "H -0.156 -1.906 0.788", "H -0.419 -3.165 1.687", "H -2.397 -0.964 -0.565", "H -2.267 -1.507 0.865", "H -0.242 2.095 -0.728", "H -1.240 1.780 0.951", "H -2.268 0.443 0.992", "H -1.286 0.782 2.241", "H 1.221 0.570 2.097", "H 2.651 0.944 1.577", "H 0.624 2.116 0.558", "H -1.387 -2.268 -2.215"], "the products' complex": ["O 0.374 1.149 1.575", "Si -1.202 0.784 1.834", "O -2.022 2.028 2.508", "O -1.249 -0.506 2.832", "N -0.021 -0.450 -2.542", "O -1.347 1.991 -1.807", "O 2.170 -0.878 1.151", "O 0.084 -2.573 1.613", "O -1.440 -1.945 -0.564", "O -2.000 0.510 0.427", "O 1.119 2.454 -0.606", "O 2.501 0.144 -1.379", "H 0.629 1.707 0.779", "H -1.619 2.502 3.250", "H -0.788 -1.324 2.523", "H -0.528 0.456 -2.508", "H -0.505 -1.115 -1.904", "H -2.023 2.572 -2.185", "H 0.960 -2.137 1.468", "H 0.957 -0.302 -2.213", "H 1.592 -0.123 1.422", "H 2.924 -0.867 1.761", "H 0.265 -3.446 1.993", "H -0.019 -0.818 -3.498", "H 2.531 -0.293 -0.493", "H -2.159 -2.568 -0.746", "H -1.886 -0.393 0.028", "H -1.747 1.570 -1.010", "H 0.291 2.429 -1.135", "H 1.682 1.741 -0.983", "H 3.383 0.041 -1.767", "H -0.910 -2.339 0.173"], "saddle 4": ["O 2.429 -0.393 0.992", "Si 0.934 -0.958 0.550", "O 0.076 -0.001 1.645", "O 0.406 -2.428 1.062", "N 2.271 -2.348 -1.000", "O 2.737 2.398 0.947", "O -1.926 -1.630 -1.947", "O -3.134 0.511 -0.780", "O -0.910 2.020 -1.012", "O 0.368 -0.453 -0.919", "O -2.569 -0.393 1.761", "O 0.194 2.494 1.283", "H 3.196 -0.776 0.546", "H 2.767 1.414 1.012", "H 0.714 -3.217 0.596", "H 2.810 -1.738 -1.620", "H 1.634 -2.871 -1.606", "H 3.268 2.725 1.691", "H 2.930 -3.028 -0.610", "H 1.202 2.620 1.145", "H -1.036 -1.319 -1.662", "H -1.892 -1.646 -2.915", "H -2.828 -0.279 -1.299", "H -4.026 0.720 -1.098", "H -1.819 1.621 -0.972", "H -0.878 2.576 -1.805", "H -0.900 -0.190 1.725", "H -0.032 0.448 -0.952", "H -2.882 -0.028 0.899", "H -2.985 0.159 2.440", "H 0.127 1.482 1.534", "H -0.245 2.508 0.370"]}, "run_times": ["search by a learned potential (OrbMol-v2) plus a model of solvation (32 atoms): 723 s on 32 vCPUs (AMD EPYC).", "convergence of saddles, with the descents to their ends, by B3LYP-D4 in C-PCM water, in PySCF, 4 runs (32 atoms): 611 to 766 s each on 8 vCPUs (AMD EPYC).", "relaxation of the lowest candidates by B3LYP-D4 in C-PCM water, in PySCF, 4 runs (32 atoms): 421 to 608 s each on 8 vCPUs (AMD EPYC, Intel Xeon).", "vibrations by B3LYP-D4 in C-PCM water, in PySCF, 8 runs (32 atoms): 615 to 896 s each on 32 vCPUs (AMD EPYC, Intel Xeon).", "search by a learned potential (OrbMol-v2) plus a model of solvation, 4 runs (3 to 10 atoms): 10 to 237 s each on 4 vCPUs (AMD EPYC).", "relaxation of the lowest candidates by B3LYP-D4 in C-PCM water, in PySCF, 5 runs (3 to 22 atoms): 17 to 239 s each on 4 vCPUs (AMD EPYC, Intel Xeon).", "vibrations by B3LYP-D4 in C-PCM water, in PySCF, 4 runs (3 to 10 atoms): 7 to 106 s each on 4 vCPUs (AMD EPYC).", "search by a learned potential (OrbMol-v2) plus a model of solvation (22 atoms): 898 s on 16 vCPUs (AMD EPYC).", "vibrations by B3LYP-D4 in C-PCM water, in PySCF (22 atoms): 265 s on 16 vCPUs (AMD EPYC).", "def2-TZVPD single points in PySCF, in four functionals in SMD water, and in ωB97M-V also in C-PCM and a vacuum, 8 runs (32 atoms): 614 to 851 s each on 8 vCPUs (AMD EPYC, Intel Xeon).", "def2-TZVPD single points in PySCF, in four functionals in SMD water, and in ωB97M-V also in C-PCM and a vacuum, 5 runs (3 to 22 atoms): 14 to 389 s each on 4 vCPUs (AMD EPYC, Intel Xeon)."]}